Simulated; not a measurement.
{"formula": "Sr5P4", "space_group": "Cmce", "property": "band gap under pressure", "method": {"name": "r²SCAN+rVV10, from cells of slightly less and more volume with the shape and atoms relaxed, at 0 K", "program": "dft", "known_error": "In our tests of r²SCAN on nine mostly stiff crystals without moments, the gap's dE/d ln V was on average 1.0 eV from the measured one and its dE/dP 7 meV per GPa, though a soft crystal's error per GPa can be many times that."}, "caution": "The crystal's structure or ground state is in some doubt; see the notes after the results.", "values": {"gap_slope_with_pressure_meV_per_GPa": -44.5, "gap_slope_with_log_volume_eV": 2.1, "least_direct_gap_slope_with_log_volume_eV": 1.22, "hydrostatic_bulk_modulus_GPa": 47.3}, "structure": {"cell": {"a": 15.729, "b": 7.918, "c": 7.963}, "sites": [["Sr", "4a", 0, 0, 0], ["Sr", "16g", 0.147, 0.1686, 0.3365], ["P", "8d", 0.1963, 0, 0], ["P", "8f", 0, 0.103, 0.6025]], "relaxed_in": "r²SCAN+rVV10", "starting_structure": "a guess, made by putting other elements into another crystal's structure, and relaxing or resizing it with learned potentials"}, "ground_state": {"method": "r²SCAN+rVV10", "program": "dft", "energy_above_hull_meV_per_atom": 0, "band_gap_eV": 1.03, "magnetic_order": "none"}, "notes_on_the_results": {"notes": ["With 2% less and more volume (steps of 0.02 in ln V), and the shape and atoms relaxed, the pressure changes by +0.99 and −0.91 GPa, which is a bulk modulus of 47.3 GPa. Each 1% of volume changes a by 0.34%, b by 0.32% and c by 0.33%.", "The r²SCAN+rVV10 gap changes by −42 meV when squeezed and by +42 meV when stretched, so dE/d ln V is 2.10 eV and dE/dP is −44.5 meV per GPa.", "The least direct gap changes by −25 meV when squeezed and by +24 meV when stretched, so its dE/d ln V is 1.22 eV and its dE/dP is −25.9 meV per GPa.", "The remaining notes are on the crystal's structure and ground state.", "At its size, the gap in r²SCAN+rVV10 is typically 20 to 40% too narrow, by our tests, and can be under half the real one."]}, "run_times": {"this_property": ["r²SCAN+rVV10 relaxation in a fixed cell, 6 runs (18 atoms, 90 k-points): from 11 s (1 step) to 27 s (5 steps) on 16 vCPUs (AMD EPYC), summing to 1.9 min.", "r²SCAN+rVV10 single point with band energies, 3 runs (18 atoms, 3×3×3 k-mesh, bands at 26 k-points): 9 to 11 s each on 16 vCPUs (AMD EPYC), summing to 30 s.", "Together these used 39 vCPU-minutes."]}}